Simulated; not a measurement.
{"formula": "BaRhIn3Sn", "space_group": "Pmma", "property": "optical response and colour of a metal", "method": {"name": "r²SCAN", "program": "dft", "known_error": "In our tests on 21 metals, its reflectance near 633 nm missed the measured one by 4 percentage points in the median, but by 19 to 28 in copper, TiN and AuAl₂, and in an earlier test by 38 in VN."}, "notes": ["The spectrum is that of independent particles, without local fields or spin–orbit coupling. The free electrons' damping isn't calculated, but taken as 0.1 eV. The transitions between bands are smeared by 0.1 eV, and their lifetimes, which would smooth peaks and dips, are left out.", "A reflectance is a flat surface's at normal incidence, and the colour is that of its mirror reflection in daylight. They and ε are means over polarisations. The film is free-standing and has that mean ε, and the sunlight is AM1.5G. The sphere is far smaller than the wavelength, and a value for a range is a mean over photon energy.", "The lowest plasmon is taken as the first energy at which ε₁ rises through zero with an ε₂ under 2, or under 5 if that zero is sharp. The strongest peak of energy loss can lie far higher. Over 8 eV ε₁ often grazes zero, so the plasmon can be many eV wide, and another zero could have counted. Its energy hasn't been tested against measurement."], "values": {"unscreened_plasma_energy_of_free_electrons_eV": 3.32, "least_unscreened_plasma_energy_over_polarisations_eV": 3.01, "polarisation_of_plasmon_and_onset": "along b", "lowest_plasmon_eV": 11.65, "interband_onset_eV": null, "reflectance_percent": {"450 nm": 54, "550 nm": 59, "633 nm": 60, "650 nm": 60}, "permittivity_at_633_nm": {"ε1": -3.0, "ε2": 25}, "interband_ε2": {"0.5 eV": 21, "0.75 eV": 22, "1 eV": 29, "1.25 eV": 43, "1.5 eV": 34, "2 eV": 24, "3 eV": 13, "5 eV": 6.9}, "plasmonic_quality_−ε1/ε2_at_633_nm": 0.12, "colour_CIELAB": {"L*": 81, "a*": -1, "b*": 4, "C*": 4}, "sunlight_absorbed_by_an_opaque_piece_percent": 42, "daylight_through_a_10_nm_film_percent": 21, "width_of_hyperbolic_range_eV": 0.0, "absorption_of_a_small_sphere_in_water_um2_per_um3": {"400 to 700 nm": 15, "700 to 1350 nm": 3.6}, "mean_interband_ε2_from_800_to_2500_nm": 31}, "structure": {"cell": {"a": 8.753, "b": 4.44, "c": 8.043}, "sites": [["Ba", "2e", 0.25, 0, 0.3963], ["Rh", "2e", 0.25, 0, 0.8301], ["In", "2a", 0, 0, 0], ["In", "4j", 0.0725, 0.5, 0.708], ["Sn", "2f", 0.25, 0.5, 0.0574]], "relaxed_in": "r²SCAN", "starting_structure": "a calculated one, made by putting other elements into a structure from the Materials Project or the Crystallography Open Database and relaxing it with the learned potential PET-OMat"}, "ground_state": {"method": "r²SCAN", "program": "dft", "energy_above_hull_meV_per_atom": 56, "magnetic_order": "none"}, "notes_on_the_results": {"notes": ["The free electrons' plasma energy is 3.32 eV (3.3 along a, 3.6 along b and 3.0 along c). The plasmon is given for light polarised along b, where the crystal conducts best. That polarisation's ε₁ first rises through zero at 0.70 eV, but with an ε₂ of 16 that is too damped to count as a plasmon. The lowest zero that is sharp, or has little loss, is the plasmon at 11.65 eV.", "Up to 8 eV, the mean ε₂ of the transitions between bands has a local peak of 44 at 1.3 eV. For light polarised along b, the ε₂ of the transitions between bands is already over 1 at 0.3 eV, the lowest energy that is looked at, so no onset is given. A clear window, in which it stays under 1 just above the plasmon, is looked for only where the plasmon lies under 5 eV.", "At 633 nm, by axis, ε is −8.6 + 27i along a, 6.2 + 23i along b and −6.6 + 25i along c. Depending on the polarisation, it reflects 65% along a, 52% along b and 63% along c, a contrast of 13 points.", "The absorption of a small sphere of it in water has no strong, clear peak between 0.5 and 5 eV, but rises to 78 μm² per μm³ by 5 eV. The sphere's plasmon needs ε₁ near −3.5 and a small ε₂.", "From 1.37 eV to 2.35 eV, ε₁ is negative for one polarisation and positive for another, and that is the widest of several such stretches. But to count as hyperbolic it has to be larger in size than ε₂ in both, and no such range is 0.05 eV wide. Within that stretch it comes nearest at 1.92 eV, where ε is −8.4 + 28i along a, 6.2 + 22i along b and −5.6 + 27i along c."]}, "run_times": {"this_property": ["r²SCAN single point with independent-particle optics (12 atoms, 192 k-points, 96-point k-mesh for the optics, 188 bands, k·p interpolation between the k-points): 3.0 min on 4 vCPUs (AMD EPYC)."]}}